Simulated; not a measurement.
{"formula": "Sr2Sn(OH)8", "space_group": "P2_1/c", "property": "band gap under pressure", "method": {"name": "r²SCAN, from cells of slightly less and more volume with the shape and atoms relaxed, at 0 K", "program": "dft", "known_error": "In our tests of r²SCAN on nine mostly stiff crystals without moments, the gap's dE/d ln V was on average 1.0 eV from the measured one and its dE/dP 7 meV per GPa, though a soft crystal's error per GPa can be many times that."}, "notes": ["The slopes leave out spin–orbit coupling, which can change them.", "The remaining notes are on the crystal's structure and ground state.", "The gap in r²SCAN is typically 20 to 30% too narrow, by our tests."], "caution": "The crystal's structure or ground state is in some doubt; see the notes after the results.", "values": {"gap_slope_with_pressure_meV_per_GPa": 79.1, "gap_slope_with_log_volume_eV": -4.62, "least_direct_gap_slope_with_log_volume_eV": -4.67, "hydrostatic_bulk_modulus_GPa": 58.4}, "structure": {"cell": {"a": 5.998, "b": 11.065, "c": 6.102, "beta": 112.88}, "sites": [["Sr", "4e", 0.2738, 0.1294, 0.6044], ["Sn", "2a", 0, 0, 0], ["O", "4e", 0.0159, 0.1723, 0.8702], ["O", "4e", 0.1175, 0.5605, 0.2442], ["O", "4e", 0.3524, 0.0268, 0.2402], ["O", "4e", 0.4435, 0.7267, 0.4706], ["H", "4e", 0.144, 0.6997, 0.7365], ["H", "4e", 0.2397, 0.6241, 0.3257], ["H", "4e", 0.3624, 0.7416, 0.0673], ["H", "4e", 0.4231, 0.0858, 0.1686]], "relaxed_in": "r²SCAN", "starting_structure": "a measured one from the Crystallography Open Database"}, "ground_state": {"method": "r²SCAN", "program": "dft", "energy_above_hull_meV_per_atom": 0, "band_gap_eV": 4.64, "band_gap_with_spin_orbit_eV": 4.64, "magnetic_order": "none"}, "notes_on_the_results": {"notes": ["With 2% less and more volume (steps of 0.02 in ln V), and the shape and atoms relaxed, the pressure changes by +1.23 and −1.11 GPa, which is a bulk modulus of 58.4 GPa. Each 1% of volume changes a by 0.37%, b by 0.32% and c by 0.36%, and the angles too.", "The r²SCAN gap changes by +91 meV when squeezed and by −94 meV when stretched, so dE/d ln V is −4.62 eV and dE/dP is 79.1 meV per GPa.", "The least direct gap changes by +92 meV when squeezed and by −95 meV when stretched, so its dE/d ln V is −4.67 eV and its dE/dP is 80.1 meV per GPa.", "The remaining notes are on the crystal's structure and ground state.", "Learned potentials relaxed some other structures of this formula and put them higher, and DFT didn't calculate them, so one may still be lower."]}, "run_times": {"this_property": ["r²SCAN relaxation in a fixed cell, 7 runs (38 atoms, 126 k-points): from 22 s (3 steps) to 43 s (6 steps) on 16 vCPUs (AMD EPYC), summing to 3.9 min.", "r²SCAN single point with band energies, 3 runs (38 atoms): from 10 s (24 k-points, bands at 37 k-points) to 16 s (32 k-points, bands at 49 k-points) on 16 vCPUs (AMD EPYC), summing to 37 s.", "Together these used 73 vCPU-minutes."]}}